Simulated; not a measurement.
{"formula": "MgFeRhIr", "space_group": "F-43m", "property": "Mössbauer parameters", "of": {"nucleus": "193Ir"}, "method": {"name": "r²SCAN", "program": "dft", "known_error": "In our tests its isomer shifts missed 7 measured ones by 0.12 mm/s on average, of a range of 2.5, but none was in an alloy."}, "notes": ["The parameters are for atoms at rest. They are calculated with harder PAW data than usual. Velocities are for the γ ray of 73 keV.", "The hyperfine field rests on the calculated magnetic order, leaves out its orbital and dipolar parts, which can be as large, and isn't given as a value. It has hardly been tested at this nucleus, and may be several times off.", "The isomer shift is against Ir metal, from the density at the nucleus by a straight line that is fitted to the measured shifts of 7 sites. So few sites make the known error itself unsure, and five of them are complex ions, which we calculated in salts of our own choice.", "The values leave out spin–orbit coupling.", "The remaining notes are on the crystal's structure and ground state.", "r²SCAN puts the magnetic metals Cr, Fe and Co too low in energy beside many of their compounds, so one that has been made can seem unstable, most of all where that element is among its competing phases.", "r²SCAN can give a metal moments that are too large, or that the real one lacks, and can choose the wrong order."], "values": {"sites": {"Ir": {"isomer_shift_mm_per_s": -0.01, "quadrupole_splitting_mm_per_s": 0, "contact_hyperfine_field_T": null}}}, "structure": {"cell": {"a": 6.059}, "sites": [["Mg", "4a", 0, 0, 0], ["Fe", "4b", 0.5, 0.5, 0.5], ["Rh", "4c", 0.25, 0.25, 0.25], ["Ir", "4d", 0.75, 0.75, 0.75]], "relaxed_in": "r²SCAN", "starting_structure": "a calculated one from the Alexandria database"}, "ground_state": {"method": "r²SCAN", "program": "dft", "energy_above_hull_meV_per_atom": 14, "magnetic_order": "ferromagnetic"}, "notes_on_the_results": {"notes": ["At Ir the calculation gives a contact hyperfine field of −123.4 T, counted as positive along the crystal's net spin moment.", "By Löwdin's projections, Ir's d orbitals hold 8.39 electrons. These counts move charge from anions to cations, so they compare only between sites with like neighbours, and to about 0.03 electron."]}, "run_times": {"this_property": ["r²SCAN single point with electric field gradients (4 atoms, 26×26×26 k-mesh, spin-polarised, 800 eV cutoff): 93 s on 16 vCPUs (AMD EPYC).", "r²SCAN single point with electric field gradients (4 atoms, 19×19×19 k-mesh, spin-polarised, 800 eV cutoff): 2.7 min on 4 vCPUs (AMD EPYC).", "r²SCAN single point (4 atoms, 16×16×16 k-mesh, spin-polarised): 64 s on 4 vCPUs (AMD EPYC).", "Together these used 40 vCPU-minutes."]}}